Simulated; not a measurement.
{"formula": "Mg4Pd4Pt5", "space_group": "I4/m", "property": "electric field gradients and quadrupole couplings", "method": {"name": "r²SCAN", "program": "our DFT code", "known_error": "These runs use's own PAW data, which differ from the ground state's."}, "notes": ["The gradients are for atoms at rest. Vzz is the tensor's principal value of largest size. A coupling is the size of eQVzz/h, for the isotope's tabulated quadrupole moment Q (Stone, IAEA, INDC(NDS)-0833, 2021). A site's number counts its element's sites in the structure's order.", "Spin–orbit coupling is left out, which can move the gradients at and beside Pt. In our tests it moved some heavy elements' by next to nothing, and Bi's in Bi₂Se₃ by over half."], "caution": "Some of these results are doubtful; see the notes after them.", "values": {"sites": {"Mg": {"Vzz_1e21_V_per_m2": -0.57, "asymmetry": 0.32, "isotope": "25Mg", "quadrupole_coupling_size_MHz": 2.73, "highest_NQR_line_MHz": 0.802}, "Pd": {"Vzz_1e21_V_per_m2": 2.87, "asymmetry": 0.39, "isotope": "105Pd", "quadrupole_coupling_size_MHz": 45.8, "highest_NQR_line_MHz": 13.4}, "Pt1": {"Vzz_1e21_V_per_m2": -7.17, "asymmetry": 0.0, "Vzz_axis": "along c"}, "Pt2": {"Vzz_1e21_V_per_m2": -7.67, "asymmetry": 0.46, "Vzz_axis": "at right angles to c"}}}, "structure": {"cell": {"a": 10.055, "c": 3.941}, "sites": [["Mg", "8h", 0.1407, 0.2284, 0], ["Pd", "8h", 0.0836, 0.6127, 0], ["Pt", "2a", 0, 0, 0], ["Pt", "8h", 0.3058, 0.452, 0]], "relaxed_in": "r²SCAN", "starting_structure": "a calculated one from the Alexandria database"}, "ground_state": {"method": "r²SCAN", "program": "our DFT code", "energy_above_hull_meV_per_atom": 25, "magnetic_order": "none"}, "notes_on_the_results": {"notes": ["By Löwdin's projections in our DFT code, Pt1's d orbitals hold 9.16 electrons, and dxy + dx²−y² − (dxz + dyz)/2 − dz² is +0.13, with z along the axis of Vzz; Pt2's d orbitals hold 9.27 electrons, and dxy + dx²−y² − (dxz + dyz)/2 − dz² is +0.10, with z along the axis of Vzz. These counts move charge from anions to cations, so they compare only between sites with like neighbours, and to about 0.03 electron. A positive imbalance makes Vzz more positive, but uneven p orbitals, which aren't counted, often outweigh it.", "The gradient at Pd, Pt1 and Pt2 is what is left of large parts that cancel. In our repeats of gradients over 0.3 × 10²¹ V/m² that passed our other checks, our DFT code's and VASP's sizes differed by over a quarter at 3 of 36 sites of Pd.", "At Mg and Pd, a coarser mesh of k-points may change the gradient by up to a quarter, or by 0.04 × 10²¹ V/m² where it is small.", "We haven't compared a gradient at Pt1 and Pt2 with measurement, so the known error doesn't cover it."]}, "run_times": {"this_property": ["Our DFT code, r²SCAN single point with electric field gradients (13 atoms, 1,029 k-points): 89 s on 4 vCPUs (Intel Xeon).", "Our DFT code, r²SCAN single point with electric field gradients on a coarser k-mesh as a check (13 atoms, 648 k-points): 55 s on 4 vCPUs (Intel Xeon).", "Our DFT code, r²SCAN single point (13 atoms, 648 k-points): 29 s on 16 vCPUs (Intel Xeon).", "Together these used 17 vCPU-minutes."]}}